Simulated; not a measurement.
{"material": "amorphous C₆₆H₃₄ at 2.601 g/cm³", "family": "covalent amorphous films", "design": {"base": "C", "second": "H", "second_percent": 34, "third": null, "third_percent": 0, "fourth": null, "fourth_percent": 0, "packing": 97}, "nominal_atomic_percent": {"C": 66.0, "H": 34.0}, "method": "One cell of this glass, which learned potentials quenched from the melt and DFT then relaxed. One cell's values scatter about the glass's. Springs hindered gas molecules from forming while it was hot, and where there is Si they also hinder any O from bonding to C or H. The density is an input. So fast a quench leaves far more dangling bonds than a real film has, and the composition may really crystallise or unmix. VASP then calculated the cells in r²SCAN+rVV10 at one k-point, without spin. A cell counts as relaxed if no force is over 0.15 eV/Å. A learned potential proposes how the ions follow a strain or a field, and directions in which it slides are pinned. That can leave one cell's modulus a fifth too high. The moduli are Voigt's averages, an upper bound. Neighbours are counted within 0.4 Å of the sum of their covalent radii but not across four-membered rings, and their means are over the atoms other than hydrogen. The mean bond length averages each kind of bond's median, and leaves out bonds to hydrogen. The formation energy is from the elements' crystals and molecules, whose runs had their own cutoff and k-meshes, with no correction. The electrons' responses are plain r²SCAN's. The spectrum is of independent electrons on a finer mesh, with the empty bands raised by HSE06's shift. The index is at 633 nm, from ε∞ in a finite field, with that spectrum's dispersion. A defect's absorption can pull a cell's index below √ε∞.", "check_against_measurements": {"summary": "Against measurements on deposited films, at their measured densities, this method's mean error, and its root-mean-square error in a change, were: Young's modulus 15% high and 31% (9 cases, and 4 with no value); index 31% high and 76% (10 cases, and 7 with no value); dielectric constant κ 4% low and 23% (13 cases, and 1 with no value). Over amorphous materials of all sorts, they were 1% high and 2% for 50 bond lengths, and 1% high and 13% for 53 coordination numbers. The index did no better than predicting no change. No formation energy or thermal conductivity was compared.", "properties": {"Young's modulus": {"bar": "missed, with an error in a change of 31%, against a bar of 22% and 143% for predicting no change", "least_change_taken_as_resolved": "37%"}, "dielectric constant κ": {"bar": "missed, with an error in a change of 23%, against a bar of 15% and 40% for predicting no change", "least_change_taken_as_resolved": "27%"}, "mean bond length": {"bar": "missed, with an error in a change of 2.7% among films, against a bar of 2% and 22% for predicting no change", "least_change_taken_as_resolved": "4%"}, "mean coordination number": {"bar": "missed, with an error in a change of 13% (15% among films), against a bar of 10% and 69% for predicting no change", "least_change_taken_as_resolved": "17%"}}, "failed": {"refractive index": "an error in a change of 76%, against a bar of 3.5% and 18% for predicting no change"}}, "doubts": [], "atoms_in_the_cell": {"C": 85, "H": 44}, "density_g_per_cm3": 2.601, "youngs_modulus_gpa": 445.41, "mean_coordination": 3.647, "mean_bond_length_angstrom": 1.487, "formation_energy_ev_per_atom": 0.275, "pressure_gpa": 31.675, "bulk_modulus_gpa": 280.61, "shear_modulus_gpa": 180.262, "electronic_dielectric_constant": 6.087, "hse06_gap_between_levels_at_gamma_ev": 2.428, "failures": [], "structure_from_the_learned_potential": {"cubic_cell_side_angstrom": 8.794, "positions_angstrom": {"C": [[0.292, 2.754, 0.388], [0.417, 2.679, 7.699], [1.114, 7.678, 6.57], [6.606, 1.72, 5.437], [1.995, 2.315, 3.281], [1.258, 7.355, 4.129], [7.789, 4.313, 6.528], [3.75, 7.927, 0.199], [8.618, 4.121, 0.663], [3.186, 5.625, 0.561], [7.872, 0.244, 4.06], [5.017, 0.75, 3.271], [8.438, 0.393, 0.254], [4.576, 8.481, 5.56], [2.656, 2.402, 4.678], [0.233, 2.242, 5.057], [7.373, 6.528, 7.878], [0.674, 7.062, 5.335], [4.059, 3.359, 7.134], [3.393, 0.627, 0.058], [8.438, 6.054, 5.602], [7.427, 3.445, 3.751], [4.128, 5.585, 6.221], [5.036, 6.193, 4.221], [7.816, 6.826, 0.537], [0.149, 1.165, 4.061], [2.772, 7.04, 0.841], [6.724, 0.473, 4.716], [8.013, 7.881, 3.268], [7.923, 1.96, 6.026], [5.707, 4.975, 4.279], [1.61, 2.246, 5.74], [7.296, 5.747, 2.655], [1.068, 1.161, 3.103], [1.107, 3.564, 3.115], [5.347, 2.206, 3.385], [5.281, 7.769, 6.641], [5.168, 6.447, 6.875], [0.052, 3.618, 4.351], [2.016, 1.031, 0.399], [2.849, 3.306, 7.697], [6.221, 2.789, 4.506], [4.531, 5.276, 1.153], [1.271, 4.644, 6.48], [0.812, 5.149, 0.423], [6.948, 5.828, 1.201], [5.49, 3.943, 5.09], [6.062, 8.601, 0.223], [2.139, 4.666, 0.979], [0.555, 7.539, 2.762], [3.801, 6.293, 4.97], [1.946, 4.686, 2.508], [1.229, 6.958, 7.689], [7.415, 8.258, 0.749], [0.071, 4.601, 5.498], [1.676, 2.289, 0.626], [6.296, 3.482, 0.812], [2.547, 8.073, 4.205], [2.656, 3.312, 0.419], [5.099, 7.627, 0.793], [5.697, 1.199, 0.608], [0.423, 6.572, 1.009], [4.959, 3.858, 0.973], [8.201, 5.649, 7.094], [5.474, 8.608, 4.364], [4.371, 1.576, 0.612], [1.595, 3.255, 6.913], [0.799, 5.535, 7.655], [6.67, 2.145, 0.696], [7.911, 2.965, 7.09], [6.658, 4.617, 3.281], [7.015, 7.003, 3.287], [1.03, 0.025, 0.689], [1.401, 7.41, 0.305], [7.326, 4.445, 0.796], [5.775, 7.266, 3.857], [3.24, 3.748, 4.773], [1.217, 8.781, 2.205], [5.944, 8.745, 7.51], [5.971, 5.938, 7.968], [4.256, 4.053, 5.868], [8.088, 1.738, 0.819], [5.571, 6.189, 0.626], [3.395, 7.663, 5.301], [4.005, 2.885, 0.859]], "H": [[7.464, 6.258, 5.175], [7.089, 2.727, 7.745], [5.968, 4.19, 2.568], [8.431, 0.377, 7.968], [6.807, 4.448, 6.08], [7.39, 7.443, 7.319], [0.401, 3.331, 2.341], [5.85, 1.714, 6.205], [8.235, 1.602, 1.892], [0.611, 1.629, 7.558], [5.353, 0.847, 7.383], [1.36, 8.724, 6.583], [3.987, 0.61, 2.975], [5.925, 2.387, 2.512], [2.071, 5.163, 6.014], [4.466, 5.503, 2.228], [2.973, 5.858, 4.433], [7.605, 2.788, 2.917], [7.335, 8.486, 1.8], [3.133, 7.851, 3.321], [2.791, 2.32, 2.553], [6.903, 0.25, 7.118], [1.777, 1.289, 6.216], [2.792, 7.118, 1.921], [5.606, 0.426, 2.432], [8.364, 5.581, 2.693], [5.012, 7.771, 1.863], [3.284, 5.507, 8.291], [8.224, 1.007, 6.457], [3.423, 1.65, 4.784], [4.95, 3.263, 7.719], [2.286, 8.65, 2.225], [4.469, 2.791, 3.236], [3.443, 0.808, 7.762], [4.28, 0.675, 5.909], [6.053, 4.866, 7.853], [3.742, 7.579, 7.973], [2.405, 4.411, 4.759], [1.548, 5.648, 2.777], [2.391, 0.338, 4.225], [3.753, 3.973, 3.863], [2.944, 4.683, 2.889], [2.883, 7.62, 6.241], [3.266, 5.661, 6.864]]}}, "structure_relaxed_by_dft": {"cubic_cell_side_angstrom": 8.794, "positions_angstrom": {"C": [[0.282, 2.755, 0.384], [0.418, 2.689, 7.697], [1.15, 7.684, 6.569], [6.608, 1.727, 5.44], [1.994, 2.306, 3.281], [1.296, 7.348, 4.105], [7.803, 4.339, 6.51], [3.741, 7.923, 0.213], [8.605, 4.124, 0.657], [3.178, 5.63, 0.577], [7.898, 0.224, 4.109], [5.088, 0.725, 3.247], [8.427, 0.394, 0.249], [4.577, 8.485, 5.555], [2.643, 2.394, 4.679], [0.232, 2.238, 5.067], [7.377, 6.544, 7.878], [0.718, 7.07, 5.314], [4.066, 3.359, 7.13], [3.383, 0.621, 0.065], [8.462, 6.073, 5.587], [7.419, 3.424, 3.739], [4.127, 5.586, 6.215], [5.033, 6.193, 4.203], [7.808, 6.832, 0.528], [0.164, 1.157, 4.086], [2.763, 7.04, 0.861], [6.748, 0.462, 4.746], [8.037, 7.857, 3.31], [7.92, 1.974, 6.038], [5.694, 4.96, 4.257], [1.614, 2.239, 5.749], [7.311, 5.745, 2.654], [1.064, 1.156, 3.109], [1.099, 3.553, 3.116], [5.306, 2.189, 3.407], [5.275, 7.767, 6.636], [5.174, 6.447, 6.865], [0.053, 3.604, 4.341], [2.009, 1.034, 0.396], [2.858, 3.298, 7.706], [6.218, 2.776, 4.498], [4.524, 5.276, 1.156], [1.284, 4.645, 6.479], [0.806, 5.152, 0.414], [6.946, 5.842, 1.21], [5.474, 3.936, 5.067], [6.053, 8.604, 0.231], [2.132, 4.662, 0.98], [0.569, 7.526, 2.768], [3.804, 6.291, 4.963], [1.923, 4.688, 2.505], [1.247, 6.971, 7.689], [7.407, 8.261, 0.75], [0.083, 4.609, 5.481], [1.668, 2.29, 0.636], [6.285, 3.484, 0.828], [2.59, 8.065, 4.151], [2.653, 3.316, 0.416], [5.09, 7.629, 0.809], [5.682, 1.195, 0.625], [0.419, 6.564, 0.988], [4.947, 3.862, 0.958], [8.221, 5.673, 7.084], [5.498, 8.597, 4.373], [4.356, 1.572, 0.622], [1.6, 3.254, 6.914], [0.808, 5.539, 7.65], [6.655, 2.145, 0.729], [7.908, 2.995, 7.088], [6.661, 4.606, 3.266], [7.044, 6.987, 3.318], [1.017, 0.024, 0.696], [1.402, 7.417, 0.307], [7.322, 4.451, 0.801], [5.79, 7.252, 3.877], [3.211, 3.748, 4.767], [1.21, 8.774, 2.204], [5.918, 8.751, 7.524], [5.976, 5.946, 7.972], [4.24, 4.049, 5.851], [8.078, 1.739, 0.823], [5.565, 6.193, 0.628], [3.406, 7.667, 5.275], [3.992, 2.883, 0.869]], "H": [[7.491, 6.291, 5.154], [7.081, 2.777, 7.742], [5.996, 4.18, 2.54], [8.412, 0.367, 7.96], [6.83, 4.49, 6.072], [7.387, 7.467, 7.331], [0.413, 3.301, 2.335], [5.849, 1.716, 6.207], [8.248, 1.601, 1.894], [0.585, 1.636, 7.571], [5.29, 0.832, 7.407], [1.359, 8.741, 6.588], [4.089, 0.548, 2.856], [5.777, 2.46, 2.493], [2.091, 5.172, 6.036], [4.469, 5.479, 2.236], [2.974, 5.854, 4.427], [7.592, 2.768, 2.899], [7.317, 8.478, 1.797], [3.19, 7.782, 3.289], [2.795, 2.319, 2.556], [6.87, 0.285, 7.131], [1.79, 1.285, 6.234], [2.767, 7.103, 1.942], [5.766, 0.421, 2.463], [8.377, 5.564, 2.684], [5.008, 7.772, 1.882], [3.27, 5.523, 8.303], [8.201, 1.02, 6.484], [3.422, 1.652, 4.78], [4.962, 3.302, 7.722], [2.283, 8.664, 2.23], [4.369, 2.687, 3.374], [3.448, 0.812, 7.765], [4.274, 0.681, 5.898], [6.064, 4.874, 7.848], [3.73, 7.562, 7.99], [2.367, 4.399, 4.762], [1.474, 5.637, 2.742], [2.469, 0.334, 4.129], [3.72, 3.978, 3.856], [2.913, 4.747, 2.906], [2.868, 7.65, 6.202], [3.277, 5.679, 6.875]]}}, "run_times": ["melt and quenches on learned NEPs in LAMMPS, and an anneal on PET-MAD-S 1.6, 6 runs (129 to 130 atoms): 7,698 to 14,787 s each on 4 vCPUs (AMD EPYC).", "r²SCAN+rVV10 relaxation in VASP, 6 runs (129 to 130 atoms): 294 to 1,350 s each on 16 vCPUs (AMD EPYC).", "r²SCAN response to a field in VASP, with no result, 2 runs: 50 to 119 s each on 16 vCPUs (Intel Xeon).", "r²SCAN+rVV10 elastic constants in VASP, 6 runs (129 to 130 atoms): 545 to 1,157 s each on 16 vCPUs (AMD EPYC, Intel Xeon).", "HSE06 levels in VASP, 4 runs (129 to 130 atoms): 54 to 416 s each on 16 vCPUs (AMD EPYC).", "r²SCAN optical spectrum in VASP, 4 runs (129 to 130 atoms): 257 to 823 s each on 16 vCPUs (AMD EPYC).", "r²SCAN response to a field in VASP, 2 runs (129 atoms): 884 to 887 s each on 16 vCPUs (AMD EPYC).", "r²SCAN+rVV10 force constants in VASP, 2 runs (129 atoms): 276 to 1,001 s each on 16 vCPUs (AMD EPYC, Intel Xeon).", "a step, with no result: 1,392 s on 16 vCPUs (Intel Xeon)."]}